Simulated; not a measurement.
{"material": "amorphous SiO₂/largely crystalline HfO₂ with an oxide layer of 50% Po and 50% Ta", "family": "dipole layers between amorphous silica and largely crystalline hafnia", "design": {"dopant": "Po", "codopant": "Ta", "share": 50}, "added_cations_1e14_per_cm2": {"Po": 3.63, "Ta": 3.63}, "method": "Learned potentials made this structure. NEP89 quenched the two films, and PET-MAD relaxed them, and then, with every mass set to 25 u, melted the middle of the stack at 5000 K, held it at 3200 K for 4.5 ps, cooled it to 1400 K in 9 ps and then to 100 K, and relaxed it. r²SCAN at 500 eV (PAW, Γ point, dipole correction) then relaxed it for up to 12 steps, towards 0.12 eV/Å. Atoms tagged 0 stayed where the potentials put them, and those tagged 2 moved as one body. The undoped stacks' and crystalline oxides' values were calculated beforehand in the DFT code, with the same PAW files. A threshold shift is the vacuum step of a blank, which is the same stack with a layer of HfO₂, less this stack's.", "check_against_measurements": "This method missed its check: for six elements, differences between mean shifts were 0.32 V off, where 0.25 was allowed and predicting no change gives 0.44. That supports a large change's direction, and not its size. The other quantities are unchecked. No measured shift was compared for Po.", "limits": "There is no silicon channel, gate metal or fixed charge, and the layer was put at the interface by hand. The potentials have no explicit long-range electrostatics. PET-MAD's energies favour large dipoles more than r²SCAN's do, so it probably exaggerates differences between layers. The slab's free faces can set its gap. The melt's height is fixed by an assumed volume for each oxide, which the added thickness mostly repeats.", "note": "This is one small glass. Its step scatters from glass to glass by 0.6 to 1.2 V, depending on the layer, so only the mean of many is a prediction. A state's shares are as the DFT code divides it among the atoms, and another division would give other shares.", "zero_of_the_shifts": "The blank only adds HfO₂ to HfO₂, which should shift nothing, yet its vacuum step lies 0.26 ± 0.05 V from that of the stack with no layer, for an unknown cause. So the zero of these shifts is unsure by about that much, and those from the blank were mostly more negative than the measured ones.", "threshold_shift_of_all_cells_V": {"mean": -0.796, "standard_error": 0.076, "cells": 125, "mean_from_the_stack_with_no_layer": -0.512}, "r2SCAN": {"vacuum_step_hafnia_less_silica_eV": -0.757, "slab_gap_eV": 2.927, "highest_filled_state_shares": {"O": 0.96, "Si": 0.0, "Hf": 0.04, "Po": 0.0, "Ta": 0.0}, "lowest_empty_state_shares": {"O": 0.46, "Si": 0.01, "Hf": 0.03, "Po": 0.48, "Ta": 0.01}, "threshold_shift_V": -0.219, "largest_force_left_eV_per_angstrom": 1.291, "dopants": {"Po": {"effective_coordination_number": 3.53, "oxygen_bond_angstrom": 2.085, "share_of_its_oxygens_on_Si": 0.2, "share_of_its_oxygens_on_Hf": 0.6}, "Ta": {"effective_coordination_number": 4.96, "oxygen_bond_angstrom": 1.931, "share_of_its_oxygens_on_Si": 0.21, "share_of_its_oxygens_on_Hf": 0.63}}, "Si_O_Si_bridges": 44, "oxygens_on_one_Si": 8, "O_O_bonds": 0}, "structure_from_the_learned_potentials": {"cell_angstrom": [10.5, 10.5, 30.0], "elements": "O O O O O O Si O Si Si Si O O O O O Si Si Si O O O O O O Si Si Si O O O Si O O O O Si O O O O Si O O O O Si Si O O Si Si O O Si O O O O O Si Si Si Si O O O Si O O O Si O O Hf O O Hf O Hf O O O Hf O Hf O O O O Hf O Hf Hf Hf Hf O O O O O O Hf O O O Hf O Hf O O O O Hf O O Hf Hf O O O Hf O O Hf O Hf O O O Hf Hf O O O Hf Hf O O O O Hf O O O O O O Po Po Ta O O O O O O O O Po O O O Ta Ta O O O Ta Po", "tags": "10111001101101000101001001100010000101111001000010001111001111100101010121112212222122111221211121121122211112112222121221122112211122122111222111111111111111111111111111", "positions_angstrom": [[7.573, 2.412, 10.196], [5.072, 6.774, 6.679], [4.555, 6.969, 10.108], [8.143, 4.298, 11.954], [3.086, 7.658, 13.716], [7.881, 7.636, 6.342], [1.552, 8.604, 6.685], [6.608, 8.118, 11.231], [3.256, 5.924, 9.884], [4.148, 9.952, 6.517], [9.476, 7.981, 13.016], [1.64, 6.346, 9.861], [2.979, 3.093, 6.587], [3.588, 3.435, 13.292], [3.766, 5.393, 8.409], [9.77, 1.144, 8.774], [4.413, 2.364, 6.818], [5.859, 8.816, 12.471], [8.202, 1.289, 9.178], [3.415, 4.814, 11.051], [1.189, 4.68, 8.168], [5.832, 3.13, 6.51], [9.919, 1.184, 14.4], [2.469, 7.542, 7.549], [9.342, 5.638, 5.621], [1.868, 8.71, 13.711], [3.486, 0.002, 12.078], [9.357, 4.074, 6.068], [6.7, 7.83, 8.534], [0.802, 9.751, 7.548], [0.528, 7.838, 13.412], [0.252, 5.694, 9.029], [4.373, 0.968, 5.97], [9.897, 6.681, 8.029], [2.63, 5.498, 6.086], [7.18, 5.926, 10.191], [3.447, 0.871, 8.971], [7.377, 2.162, 13.023], [0.364, 9.876, 10.138], [5.65, 3.577, 11.655], [1.782, 9.509, 15.107], [7.42, 2.819, 6.79], [1.883, 1.278, 8.788], [4.792, 5.683, 13.169], [0.444, 3.66, 5.98], [4.423, 2.023, 8.406], [1.805, 4.212, 6.712], [0.62, 0.262, 8.788], [4.419, 9.221, 11.899], [3.784, 10.035, 8.11], [9.432, 7.019, 6.489], [6.34, 7.835, 6.956], [3.88, 0.904, 13.379], [9.748, 5.154, 10.135], [6.182, 7.203, 9.972], [9.378, 6.338, 19.076], [8.34, 2.939, 5.382], [7.462, 1.465, 7.723], [5.686, 7.943, 13.829], [3.54, 0.732, 10.614], [4.391, 4.395, 12.281], [8.5, 5.588, 11.086], [4.455, 6.911, 14.199], [3.541, 6.37, 7.134], [8.438, 3.956, 7.466], [8.177, 10.432, 10.11], [2.795, 9.296, 5.812], [7.183, 3.04, 11.665], [5.598, 9.187, 6.392], [9.302, 9.383, 12.228], [0.24, 7.899, 5.945], [9.565, 10.369, 11.001], [7.791, 3.019, 22.6], [0.416, 3.875, 17.152], [2.696, 6.438, 20.325], [1.272, 7.916, 20.345], [7.79, 10.02, 22.6], [3.952, 1.266, 23.097], [8.459, 10.027, 19.288], [1.287, 6.515, 24.192], [7.834, 1.268, 24.557], [10.319, 6.517, 22.798], [10.318, 3.016, 22.8], [7.725, 2.969, 20.49], [2.581, 4.765, 24.568], [1.287, 3.015, 24.193], [3.308, 1.248, 20.995], [0.48, 10.222, 19.809], [6.482, 1.377, 20.58], [7.834, 4.767, 24.555], [6.541, 3.014, 24.187], [8.914, 8.068, 20.954], [9.204, 4.766, 23.085], [2.657, 3.13, 20.533], [2.626, 6.88, 17.041], [7.816, 6.334, 20.401], [0.141, 1.265, 24.613], [2.013, 2.902, 15.251], [9.249, 5.978, 15.676], [5.395, 1.264, 24.618], [5.746, 9.988, 18.533], [4.741, 3.485, 15.884], [1.287, 10.014, 24.193], [0.14, 4.766, 24.614], [2.541, 6.519, 22.611], [9.006, 4.664, 20.983], [0.261, 4.754, 15.356], [1.665, 5.828, 18.526], [1.912, 2.476, 17.323], [10.317, 10.015, 22.802], [6.176, 2.296, 18.01], [9.322, 8.377, 17.352], [5.065, 10.015, 22.805], [6.541, 6.514, 24.186], [2.582, 1.268, 24.569], [5.394, 8.264, 24.618], [5.542, 7.955, 17.754], [9.204, 1.266, 23.085], [9.19, 1.531, 20.918], [2.539, 3.02, 22.61], [7.792, 6.519, 22.6], [10.489, 4.618, 19.211], [0.795, 0.829, 17.328], [2.582, 8.268, 24.567], [3.954, 8.265, 23.095], [6.86, 6.618, 16.981], [10.085, 8.406, 19.296], [5.394, 4.765, 24.618], [7.833, 8.267, 24.555], [1.302, 4.746, 20.717], [2.395, 9.835, 20.497], [9.802, 1.18, 18.963], [0.14, 8.264, 24.615], [5.065, 3.015, 22.805], [6.655, 4.621, 19.775], [6.541, 10.014, 24.187], [9.205, 8.265, 23.085], [3.836, 4.751, 20.947], [6.861, 9.161, 16.439], [6.034, 1.126, 15.412], [5.066, 6.514, 22.803], [3.952, 4.765, 23.096], [2.539, 10.021, 22.611], [3.711, 8.286, 20.945], [9.008, 3.096, 18.904], [1.081, 2.565, 19.295], [8.999, 6.751, 12.097], [4.052, 6.686, 18.579], [6.791, 9.877, 20.471], [5.326, 4.111, 17.886], [2.286, 9.929, 16.98], [6.632, 10.195, 12.739], [2.948, 10.413, 18.703], [3.304, 1.125, 16.344], [3.501, 3.271, 18.52], [1.699, 5.971, 15.559], [6.552, 7.608, 19.494], [8.429, 0.958, 17.209], [9.855, 1.364, 11.606], [7.788, 0.552, 14.149], [1.337, 8.392, 17.635], [3.797, 8.738, 16.855], [8.55, 8.251, 14.325], [3.837, 2.268, 14.81], [8.274, 7.55, 16.143], [2.023, 9.862, 12.515], [4.376, 6.548, 15.771], [10.468, 3.867, 13.565], [6.665, 0.557, 17.153], [0.646, 2.036, 13.127]]}, "structure_after_r2SCAN": {"cell_angstrom": [10.5, 10.5, 30.0], "elements": "O O O O O O Si O Si Si Si O O O O O Si Si Si O O O O O O Si Si Si O O O Si O O O O Si O O O O Si O O O O Si Si O O Si Si O O Si O O O O O Si Si Si Si O O O Si O O O Si O O Hf O O Hf O Hf O O O Hf O Hf O O O O Hf O Hf Hf Hf Hf O O O O O O Hf O O O Hf O Hf O O O O Hf O O Hf Hf O O O Hf O O Hf O Hf O O O Hf Hf O O O Hf Hf O O O O Hf O O O O O O Po Po Ta O O O O O O O O Po O O O Ta Ta O O O Ta Po", "tags": "10111001101101000101001001100010000101111001000010001111001111100101010121112212222122111221211121121122211112112222121221122112211122122111222111111111111111111111111111", "positions_angstrom": [[7.61, 2.43, 10.151], [5.072, 6.774, 6.679], [4.552, 6.92, 10.113], [8.066, 4.267, 11.932], [3.088, 7.384, 13.481], [7.881, 7.636, 6.342], [1.552, 8.604, 6.685], [6.688, 7.959, 11.223], [3.215, 5.931, 9.86], [4.148, 9.952, 6.517], [9.502, 7.814, 12.862], [1.604, 6.389, 9.834], [2.979, 3.093, 6.587], [3.524, 3.19, 13.012], [3.766, 5.393, 8.409], [9.77, 1.144, 8.774], [4.413, 2.364, 6.818], [5.922, 8.651, 12.464], [8.202, 1.289, 9.178], [3.279, 4.745, 10.943], [1.189, 4.68, 8.168], [5.832, 3.13, 6.51], [9.918, 2.232, 14.569], [2.469, 7.542, 7.549], [9.342, 5.638, 5.621], [1.898, 8.463, 13.494], [3.552, -0.178, 11.985], [9.357, 4.074, 6.068], [6.7, 7.83, 8.534], [0.802, 9.751, 7.548], [0.562, 7.624, 13.149], [0.252, 5.694, 9.029], [4.373, 0.968, 5.97], [9.897, 6.681, 8.029], [2.63, 5.498, 6.086], [7.147, 5.801, 10.046], [3.447, 0.871, 8.971], [7.023, 2.111, 12.921], [0.362, 9.917, 10.161], [5.563, 3.518, 11.34], [1.784, 9.229, 14.901], [7.42, 2.819, 6.79], [1.883, 1.278, 8.788], [4.829, 5.445, 12.982], [0.444, 3.66, 5.98], [4.423, 2.023, 8.406], [1.805, 4.212, 6.712], [0.62, 0.262, 8.788], [4.544, 9.1, 11.773], [3.784, 10.035, 8.11], [9.432, 7.019, 6.489], [6.34, 7.835, 6.956], [4.0, 0.675, 13.292], [9.723, 5.005, 10.028], [6.184, 7.122, 9.94], [9.423, 5.885, 18.856], [8.34, 2.939, 5.382], [7.462, 1.465, 7.723], [5.655, 7.697, 13.756], [3.566, 0.673, 10.589], [4.307, 4.229, 12.074], [8.469, 5.475, 10.948], [4.425, 6.634, 14.014], [3.541, 6.37, 7.134], [8.438, 3.956, 7.466], [8.16, 10.418, 10.099], [2.795, 9.296, 5.812], [7.083, 3.034, 11.573], [5.598, 9.187, 6.392], [9.337, 9.31, 12.236], [0.24, 7.899, 5.945], [9.529, 10.325, 11.014], [7.862, 2.558, 22.343], [0.448, 3.53, 16.973], [2.758, 5.989, 20.08], [1.33, 7.471, 20.117], [7.862, 9.559, 22.343], [4.024, 0.804, 22.84], [8.471, 9.605, 18.941], [1.358, 6.053, 23.935], [7.906, 0.806, 24.3], [10.39, 6.055, 22.541], [10.389, 2.555, 22.543], [7.788, 2.478, 20.248], [2.653, 4.304, 24.311], [1.359, 2.553, 23.936], [3.389, 0.798, 20.754], [0.549, 9.772, 19.563], [6.548, 0.903, 20.398], [7.906, 4.305, 24.298], [6.613, 2.552, 23.93], [8.951, 7.654, 20.677], [9.276, 4.304, 22.828], [2.755, 2.681, 20.284], [2.593, 6.502, 16.82], [7.878, 5.886, 20.17], [0.212, 0.804, 24.356], [2.076, 2.81, 15.072], [9.074, 5.424, 15.362], [5.466, 0.803, 24.361], [5.822, 9.556, 18.38], [5.034, 3.067, 15.568], [1.359, 9.552, 23.936], [0.212, 4.305, 24.357], [2.612, 6.057, 22.354], [9.053, 4.201, 20.728], [0.193, 4.346, 15.114], [1.687, 5.451, 18.314], [1.922, 2.143, 17.109], [10.388, 9.553, 22.544], [6.353, 1.817, 17.817], [9.407, 7.768, 17.093], [5.137, 9.553, 22.548], [6.612, 6.052, 23.929], [2.653, 0.807, 24.312], [5.465, 7.802, 24.361], [5.567, 7.55, 17.62], [9.276, 0.804, 22.828], [9.246, 1.049, 20.662], [2.611, 2.558, 22.352], [7.863, 6.057, 22.343], [10.541, 4.181, 19.002], [0.89, 0.46, 17.09], [2.654, 7.806, 24.31], [4.025, 7.803, 22.838], [6.79, 6.172, 16.777], [10.179, 7.948, 19.042], [5.466, 4.303, 24.361], [7.905, 7.805, 24.297], [1.385, 4.295, 20.481], [2.474, 9.396, 20.249], [9.918, 0.739, 18.712], [0.211, 7.802, 24.358], [5.137, 2.553, 22.548], [6.701, 4.146, 19.498], [6.613, 9.552, 23.93], [9.276, 7.803, 22.827], [3.921, 4.298, 20.685], [6.954, 8.682, 16.325], [6.438, 0.67, 15.292], [5.137, 6.052, 22.546], [4.024, 4.303, 22.839], [2.611, 9.56, 22.354], [3.784, 7.849, 20.671], [9.078, 2.633, 18.669], [1.161, 2.14, 19.068], [9.012, 6.706, 11.821], [4.077, 6.258, 18.325], [6.886, 9.422, 20.282], [5.458, 3.649, 17.684], [2.419, 9.589, 16.759], [6.737, 9.963, 12.844], [3.04, 10.069, 18.475], [3.323, 0.857, 16.053], [3.591, 2.876, 18.25], [1.45, 5.726, 15.422], [6.567, 7.144, 19.342], [8.697, 0.503, 16.897], [9.661, 1.289, 11.764], [7.941, 0.635, 13.959], [1.426, 8.082, 17.441], [3.877, 8.364, 16.601], [8.599, 7.91, 14.19], [3.811, 2.101, 14.592], [8.25, 7.061, 15.913], [2.11, 9.645, 12.352], [4.249, 6.103, 15.521], [10.933, 4.127, 13.006], [6.948, 0.049, 17.036], [0.691, 2.175, 12.979]]}, "run_times": ["melt and quench of 2 cells with the learned potential PET-MAD, 64 runs (170 atoms): 2,126 to 9,686 s each on 4 vCPUs (AMD EPYC, Intel Xeon).", "r²SCAN relaxation, 126 runs (170 atoms): 477 to 2,727 s each on 16 vCPUs (AMD EPYC, Intel Xeon).", "HSE06 single point, 4 runs (170 atoms): 732 to 1,342 s each on 16 vCPUs (AMD EPYC, Intel Xeon)."]}